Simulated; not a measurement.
{"formula": "Zr2CuSi", "space_group": "P2_1/m", "property": "magnetic ground state among collinear orders", "method": {"name": "r²SCAN", "program": "dft", "known_error": "On metals with no moment on V to Ni or in an f shell in our tests, it told rightly whether a magnet has a net moment or is an antiferromagnet in 4 of 7, gave moments to 7 of 18 that have no magnetic order, and made weak magnets' moments several times too large. Its competing phases and elements may have used any of our builds. Put on one zero, their energies agreed within 0.13 meV per atom in nine of ten, but about one magnetic run in fifty ended in another state."}, "notes": ["The moments are spins alone, and a site's is that within a sphere whose radius is about 0.4 of its atom's shortest bond.", "A label such as Zr1 counts that element's sites, in the structure's order."], "caution": "Some of these results are doubtful; see the notes after them.", "structure": {"cell": {"a": 5.383, "b": 3.729, "c": 7.612, "beta": 110.56}, "sites": [["Zr", "2e", 0.2061, 0.25, 0.4228], ["Zr", "2e", 0.2113, 0.25, 0.9321], ["Cu", "2e", 0.642, 0.25, 0.7862], ["Si", "2e", 0.6481, 0.25, 0.2885]], "relaxed_in": "r²SCAN", "starting_structure": "a calculated one from the Alexandria database"}, "values": {"magnetic_order": "antiferromagnetic", "kind_of_order_is_decided_in_this_method": true, "net_moment_μB_per_formula_unit": 0.0, "site_moments_μB": {"Zr1": [0.07, -0.07], "Zr2": [0.14, -0.14], "Cu": [0.04, -0.04]}, "list_of_orders": [{"order": "spins opposed in all of the Zr2–Zr2 pairs at 3.46 Å and none at 6.43 Å", "energy_meV_per_magnetic_atom": 0.0}, {"order": "parallel spins", "energy_meV_per_magnetic_atom": 0}, {"order": "spins opposed in none of the Zr2–Zr2 pairs at 3.46 Å and all at 6.43 Å", "energy_meV_per_magnetic_atom": 1.6}]}, "ground_state": {"method": "r²SCAN", "program": "dft", "energy_above_hull_meV_per_atom": 46}, "notes_on_the_results": {"notes": ["By their coarse meshes of k-points, the list's energies can be several meV off.", "Spins are parallel out to 3.37 Å, and opposed in all of the Zr2–Zr2 pairs at 3.46 Å and in none at 3.73 Å. Each spin is spread over several atoms or lies between them. The spin density's absolute value adds up to 0.54 μB per formula unit, and the moments within atomic spheres, without their signs, to 0.25. The state that counts as parallel spins has a net moment of 0.37 μB per formula unit. DFT often gives a metal weak moments that the real one lacks, so this one's may not be real.", "This is the lowest state found from 14 collinear starts. The list's distances and energies, per magnetic atom, are from rougher runs with fewer k-points, on the structure relaxed from parallel spins. The order that ends lowest has all at 3.46 Å and all at 6.43 Å opposed. With the full k-points, and relaxed only where that promised a gain, this state lies 5.3 meV per magnetic atom below parallel spins. Relaxing this order promised next to no gain, so its structure is the one to which the parallel start relaxed. Most of the moment lies outside the spheres of the atoms that count as magnetic, so these energies aren't couplings between those atoms' spins. The list leaves out the starts that lost their opposed spins, or that were compared only on other k-points. With the full k-points, the start that is lowest in the list ends 5.4 meV per magnetic atom above this order, before either is relaxed. On the structure relaxed from parallel spins, this order lies 5.3 meV per magnetic atom below them with the full k-points, and 5.5 below them with a finer mesh. The atoms that count as magnetic here are half of the Zr."]}}